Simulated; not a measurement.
{"formula": "Ti2(SO4)3", "space_group": "P-1", "property": "Bader charges", "method": {"name": "r²SCAN+U (U = 1.4 eV on Ti), with Bader's analysis of the density", "program": "our DFT code", "known_error": "In our tests on over 100 crystals, our DFT code's and VASP's mean charges of an element differed by 0.01 e in the median, and by about 0.3 e at most, in perchlorates, where our DFT code's match a calculation with all the electrons."}, "notes": ["A Bader charge is not an oxidation state: in a salt it's usually smaller, and in an alloy it also counts how the atoms share the space.", "Our own script averages the atoms' charges, and gives any maximum of the density on a bond between two like atoms of a non-metal or metalloid to those atoms.", "The remaining notes are on the crystal's structure and ground state.", "r²SCAN+U can choose the wrong magnetic order, or give one to a crystal that really has none.", "A U can give moments to a compound with one d electron that really has none, as it does the metal SrVO₃, and VO₂, whose ions really pair.", "With a U, an order of the d orbitals can distort a crystal far more than it really does."], "caution": "The crystal's structure or ground state is in some doubt; see the notes after the results.", "values": {"mean_charges_e": {"Ti": 2.2, "S": 4.16, "O": -1.41}, "mean_basin_volumes_Å3": {"Ti": 8.2, "S": 3.4, "O": 15.9}}, "structure": {"cell": {"a": 8.4, "b": 8.406, "c": 8.924, "alpha": 62.94, "beta": 62.1, "gamma": 60.76}, "sites": [["Ti", "2i", 0.1438, 0.1425, 0.068], ["Ti", "2i", 0.3526, 0.3543, 0.4474], ["S", "2i", 0.0325, 0.4677, 0.2471], ["S", "2i", 0.2524, 0.9631, 0.7497], ["S", "2i", 0.4512, 0.7551, 0.2557], ["O", "2i", 0.02, 0.62, 0.0794], ["O", "2i", 0.1136, 0.2809, 0.2156], ["O", "2i", 0.1171, 0.893, 0.762], ["O", "2i", 0.1598, 0.4769, 0.3101], ["O", "2i", 0.1601, 0.5143, 0.6202], ["O", "2i", 0.2042, 0.9848, 0.9234], ["O", "2i", 0.2339, 0.1514, 0.6142], ["O", "2i", 0.2622, 0.8891, 0.2363], ["O", "2i", 0.3949, 0.2007, 0.907], ["O", "2i", 0.4511, 0.83, 0.7054], ["O", "2i", 0.465, 0.7685, 0.4083], ["O", "2i", 0.4657, 0.5593, 0.2892]], "relaxed_in": "r²SCAN+U (U = 1.4 eV on Ti)", "starting_structure": "a calculated one from the Materials Project"}, "ground_state": {"method": "r²SCAN+U", "program": "our DFT code", "energy_above_hull_meV_per_atom": 9, "magnetic_order": "ferromagnetic", "kind_of_order_is_decided_in_this_method": false}, "notes_on_the_results": {"notes": ["The basins leave out 6% of the cell, where the density is under 0.001 electrons per bohr³.", "The remaining notes are on the crystal's structure and ground state.", "The crystal's relaxation began in space group R-3 with 34 atoms in the primitive cell, and didn't keep that symmetry.", "The magnetic order is undecided, since the lowest states are too close to rank with confidence.", "The gap depends on the order: in r²SCAN+U and on the same k-points, another state, with opposed spins and no net moment, has a gap that is 0.07 eV wider."]}, "run_times": {"this_property": ["Our DFT code, r²SCAN+U single point with Bader charges (34 atoms, 96 k-points, spin-polarised): 1.8 min on 16 vCPUs (AMD EPYC)."]}}